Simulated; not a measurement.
{"material": "amorphous Al₆₁La₂₈Zr₁₁ oxide", "family": "amorphous high-κ oxides", "design": {"base": "Al", "second": "La", "second_percent": 28, "third": "Zr", "third_percent": 11, "fourth": null, "fourth_percent": 0, "nitrogen": 0}, "nominal_atomic_percent": {"Al": 23.87, "La": 10.96, "O": 60.86, "Zr": 4.31}, "method": "One cell of this glass, which learned potentials quenched from the melt and DFT then relaxed. One cell's values scatter about the glass's. Springs kept the hot anions from pairing. So fast a quench leaves more disorder than a real glass has, and the composition may really crystallise or unmix. VASP then calculated the cells in r²SCAN+rVV10 at one k-point, without spin. A cell counts as relaxed if no force is over 0.15 eV/Å. A learned potential proposes how the ions follow a strain or a field, and directions in which it slides are pinned. That can leave one cell's modulus a fifth too high. The moduli are Voigt's averages, an upper bound. Neighbours are counted within 1.32 times the cation's usual distance to its three nearest anions, and their means are over the cations. The mean bond length averages each kind of bond's median. The formation energy is from the elements' crystals and molecules, whose runs had their own cutoff and k-meshes, with no correction. The electrons' responses are plain r²SCAN's. The spectrum is of independent electrons on a finer mesh, with the empty bands raised by HSE06's shift. Tauc's line is fitted where α is 30,000 to 200,000 per cm, and no gap is given where it ends well below the cells' lowest transitions. The index is at 633 nm, from ε∞ in a finite field, with that spectrum's dispersion.", "check_against_measurements": {"summary": "Against measurements on dense films and bulk glasses of oxides and oxynitrides, this method's mean error, and its root-mean-square error in a change, were: density 1% low and 5% (45 cases); Young's modulus 18% low and 21% (29 cases); index 1% high and 3% (34 cases); dielectric constant κ 3% low and 37% (76 cases); Tauc gap 13% low and 23% (31 cases, and 1 with no value). Over amorphous materials of all sorts, they were 1% high and 2% for 50 bond lengths, and 1% high and 13% for 53 coordination numbers. No formation energy or thermal conductivity was compared.", "properties": {"density": {"bar": "met", "least_change_taken_as_resolved": "12%"}, "Young's modulus": {"bar": "missed, with an error in a change of 21% (23% among films), against a bar of 11% and 64% for predicting no change", "least_change_taken_as_resolved": "26%"}, "refractive index": {"bar": "missed, with an error in a change of 4.1% among films, against a bar of 3.5% and 19% for predicting no change", "least_change_taken_as_resolved": "7%"}, "dielectric constant κ": {"bar": "missed, with an error in a change of 37% (45% among films), against a bar of 15% and 90% for predicting no change", "least_change_taken_as_resolved": "57%"}, "Tauc gap": {"bar": "missed, with an error in a change of 23%, against a bar of 9% and 39% for predicting no change", "least_change_taken_as_resolved": "26%"}, "mean bond length": {"bar": "missed, with an error in a change of 2.7% among films, against a bar of 2% and 22% for predicting no change", "least_change_taken_as_resolved": "4%"}, "mean coordination number": {"bar": "missed, with an error in a change of 13% (15% among films), against a bar of 10% and 69% for predicting no change", "least_change_taken_as_resolved": "17%"}}}, "atoms_in_the_cell": {"Al": 23, "La": 11, "O": 59, "Zr": 4}, "density_g_per_cm3": 4.525, "youngs_modulus_gpa": 102.591, "mean_coordination": 5.368, "mean_bond_length_angstrom": 2.108, "formation_energy_ev_per_atom": -3.444, "static_dielectric_constant": 15.2, "refractive_index": 1.857, "tauc_gap_ev": 5.798, "bulk_modulus_gpa": 93.464, "shear_modulus_gpa": 38.947, "electronic_dielectric_constant": 3.374, "hse06_gap_between_levels_at_gamma_ev": 5.363, "failures": [], "structure_from_the_learned_potential": {"cubic_cell_side_angstrom": 10.838, "positions_angstrom": {"Al": [[5.931, 0.406, 10.017], [2.461, 3.666, 1.393], [9.53, 1.339, 7.896], [2.392, 0.978, 1.417], [8.853, 2.845, 10.481], [10.781, 2.574, 2.289], [7.007, 7.683, 9.613], [5.808, 5.786, 7.827], [6.563, 1.955, 4.082], [2.836, 8.763, 1.577], [7.316, 9.483, 4.15], [10.342, 4.071, 4.962], [3.646, 0.591, 6.3], [6.335, 10.205, 7.009], [8.409, 9.799, 9.498], [8.192, 5.16, 9.827], [0.558, 4.489, 10.108], [0.931, 7.156, 9.107], [1.109, 2.66, 6.49], [9.482, 0.977, 4.947], [3.278, 5.079, 9.198], [0.396, 9.784, 0.133], [4.358, 10.821, 3.497]], "La": [[7.463, 5.135, 3.593], [4.694, 7.856, 5.141], [8.446, 7.205, 6.377], [6.653, 2.706, 7.522], [3.841, 3.874, 4.615], [3.796, 8.731, 9.014], [1.139, 9.379, 4.052], [0.379, 6.123, 2.179], [5.689, 2.949, 1.013], [0.687, 9.87, 7.414], [2.986, 1.67, 9.234]], "O": [[6.217, 3.305, 5.156], [4.602, 4.555, 8.152], [5.52, 7.027, 9.041], [3.199, 10.641, 4.805], [0.086, 7.189, 7.545], [7.454, 2.61, 2.683], [3.327, 5.905, 5.471], [0.439, 1.718, 7.815], [1.69, 2.162, 2.517], [7.411, 7.613, 4.017], [3.605, 4.867, 0.174], [6.924, 0.906, 0.57], [8.56, 1.503, 6.446], [4.96, 1.609, 3.363], [9.665, 2.065, 0.932], [0.96, 4.407, 6.005], [9.644, 10.533, 8.455], [0.464, 7.022, 4.44], [7.516, 3.924, 0.039], [7.726, 0.569, 4.149], [3.54, 7.74, 0.388], [8.453, 2.086, 9.013], [0.556, 6.198, 10.48], [3.375, 2.273, 0.726], [7.441, 9.408, 5.918], [0.791, 3.846, 0.875], [10.377, 4.059, 3.204], [1.075, 8.844, 9.59], [2.854, 10.754, 7.726], [9.486, 9.995, 0.184], [8.174, 8.282, 8.472], [6.909, 10.658, 8.65], [2.148, 8.428, 5.996], [5.405, 0.828, 6.465], [10.669, 2.35, 5.288], [5.597, 9.653, 3.699], [6.011, 6.897, 1.807], [2.822, 2.216, 6.3], [7.998, 6.663, 10.618], [8.967, 5.037, 5.383], [10.419, 10.331, 5.374], [4.995, 9.076, 7.061], [1.043, 8.862, 1.566], [4.323, 10.6, 10.21], [7.033, 9.058, 10.704], [8.271, 9.565, 2.592], [5.377, 2.041, 9.452], [9.001, 6.417, 2.187], [9.73, 4.243, 9.732], [7.424, 5.158, 8.259], [3.212, 10.431, 2.155], [1.897, 3.938, 9.114], [2.612, 4.906, 2.639], [2.524, 6.565, 8.521], [1.424, 0.396, 0.1], [10.072, 1.095, 3.16], [5.19, 4.627, 2.751], [3.205, 7.707, 2.958], [6.159, 6.346, 6.215]], "Zr": [[1.5, 6.518, 6.081], [8.415, 0.677, 1.964], [4.141, 6.214, 1.739], [7.728, 7.834, 1.618]]}}, "structure_relaxed_by_dft": {"cubic_cell_side_angstrom": 10.826, "positions_angstrom": {"Al": [[5.963, 0.237, 10.078], [2.468, 3.643, 1.388], [9.539, 1.347, 7.983], [2.306, 0.939, 1.406], [8.841, 2.898, 10.537], [10.785, 2.594, 2.324], [6.869, 7.68, 9.531], [5.781, 5.713, 7.757], [6.493, 1.996, 4.178], [2.873, 8.731, 1.558], [7.306, 9.497, 4.111], [10.322, 4.104, 4.97], [3.634, 0.595, 6.266], [6.348, 10.203, 6.995], [8.379, 9.7, 9.425], [8.147, 5.18, 9.822], [0.557, 4.472, 10.105], [0.922, 7.118, 9.07], [1.107, 2.689, 6.509], [9.479, 0.988, 5.012], [3.29, 5.045, 9.161], [0.359, 9.596, 0.13], [4.339, 10.825, 3.46]], "La": [[7.533, 5.212, 3.427], [4.719, 7.883, 5.137], [8.445, 7.221, 6.291], [6.645, 2.64, 7.598], [3.873, 3.913, 4.657], [3.747, 8.702, 8.972], [1.16, 9.367, 4.042], [0.475, 6.142, 2.167], [5.643, 2.909, 1.003], [0.682, 9.87, 7.425], [3.032, 1.659, 9.212]], "O": [[6.14, 3.321, 5.251], [4.566, 4.47, 8.066], [5.417, 6.922, 8.994], [3.199, 10.615, 4.778], [0.055, 7.209, 7.525], [7.394, 2.66, 2.764], [3.344, 5.947, 5.476], [0.454, 1.72, 7.831], [1.687, 2.153, 2.53], [7.482, 7.653, 3.961], [3.671, 4.819, 0.143], [6.924, 0.892, 0.627], [8.575, 1.464, 6.524], [4.941, 1.634, 3.358], [9.629, 2.087, 0.999], [0.957, 4.44, 6.016], [9.682, 10.54, 8.59], [0.496, 7.057, 4.431], [7.508, 3.979, 0.135], [7.69, 0.636, 4.224], [3.538, 7.699, 0.354], [8.466, 2.108, 9.087], [0.598, 6.182, 10.468], [3.322, 2.221, 0.711], [7.426, 9.417, 5.872], [0.794, 3.829, 0.887], [10.368, 4.092, 3.21], [1.154, 8.792, 9.554], [2.847, 10.747, 7.697], [9.427, 9.385, 0.107], [8.031, 8.267, 8.365], [6.941, 10.726, 8.594], [2.165, 8.45, 6.034], [5.394, 0.82, 6.417], [10.63, 2.391, 5.332], [5.591, 9.669, 3.667], [6.109, 6.965, 1.713], [2.808, 2.218, 6.265], [7.941, 6.728, 10.516], [8.939, 5.076, 5.328], [10.412, 10.309, 5.381], [5.021, 9.066, 7.084], [1.07, 8.747, 1.583], [4.285, 10.537, 10.209], [6.84, 9.146, 10.536], [8.237, 9.686, 2.562], [5.377, 1.957, 9.516], [9.085, 6.526, 2.068], [9.7, 4.284, 9.76], [7.359, 5.062, 8.267], [3.18, 10.408, 2.144], [1.898, 3.906, 9.119], [2.672, 4.891, 2.606], [2.49, 6.499, 8.443], [1.27, 0.307, 0.17], [10.057, 1.144, 3.23], [5.261, 4.675, 2.749], [3.29, 7.684, 2.933], [6.165, 6.359, 6.184]], "Zr": [[1.521, 6.538, 6.095], [8.323, 0.862, 2.125], [4.247, 6.219, 1.695], [7.853, 7.964, 1.488]]}}, "run_times": ["melt and quench on the learned potential PET-MAD-S 1.6 (with VASP's single points, to correct its pressure), 6 runs (97 to 102 atoms): 5,847 to 7,440 s each on 4 vCPUs (AMD EPYC).", "r²SCAN+rVV10 relaxation in VASP, 6 runs (97 to 102 atoms): 411 to 1,992 s each on 16 vCPUs (AMD EPYC, Intel Xeon).", "r²SCAN response to a field in VASP, 4 runs (97 to 102 atoms): 988 to 3,258 s each on 16 vCPUs (AMD EPYC, Intel Xeon).", "r²SCAN+rVV10 force constants in VASP, 4 runs (97 to 102 atoms): 850 to 1,097 s each on 16 vCPUs (AMD EPYC, Intel Xeon).", "r²SCAN+rVV10 elastic constants in VASP, 6 runs (97 to 102 atoms): 758 to 1,566 s each on 16 vCPUs (AMD EPYC, Intel Xeon).", "HSE06 levels in VASP, 4 runs (97 to 102 atoms): 271 to 574 s each on 16 vCPUs (AMD EPYC).", "r²SCAN optical spectrum in VASP, 4 runs (97 to 102 atoms): 503 to 1,122 s each on 16 vCPUs (AMD EPYC, Intel Xeon)."]}